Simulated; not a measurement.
{"formula": "Rb2CuVI6", "space_group": "C2", "property": "electric field gradients and quadrupole couplings", "method": {"name": "r²SCAN+U+rVV10 (U = 1 eV on V)", "program": "dft", "known_error": "In our tests on 74 crystals, none a known magnet or with a U, 83 quadrupole couplings lay typically 10% from the measured ones, but small ones can be far off, and in four salts with nearly degenerate d orbitals Fe's Mössbauer splittings were mostly 1.6 to 3 times too large."}, "notes": ["The gradients are for atoms at rest. Vzz is the tensor's principal value of largest size. A coupling is the size of eQVzz/h, for the isotope's tabulated quadrupole moment Q (Stone, IAEA, INDC(NDS)-0833, 2021). A site's number counts its element's sites in the structure's order.", "Spin–orbit coupling is left out, which can move the gradients at and beside I. In our tests it moved some heavy elements' by next to nothing, and Bi's in Bi₂Se₃ by over half.", "The gradients are those of the magnetic state, whose order, uneven filling of the orbitals or slight distortion can give a site a gradient or an asymmetry that the structure's symmetry forbids. Where it makes a site's atoms differ, the largest is given. An NQR line leaves out the hyperfine field of that order, which would split it.", "The remaining notes are on the crystal's structure and ground state.", "r²SCAN binds monovalent Cu in halides too weakly against divalent Cu and the metal, by 0.3 to 0.5 eV for each Cu atom in our tests against measurement. So it makes the real CuCl, CuBr and CuI unstable, and halides with less Cu too stable.", "In our tests on five chlorides and bromides, the gap in r²SCAN with a U was up to 1.5 eV too narrow.", "With spin–orbit coupling a gap in r²SCAN+U+rVV10 is usually too narrow, so it needn't be nearer the real one than the gap without.", "r²SCAN+U+rVV10 can choose the wrong magnetic order, or give one to a crystal that really has none."], "caution": "The crystal's structure or ground state is in some doubt; see the notes after the results.", "structure": {"cell": {"a": 12.877, "b": 8.519, "c": 8.64, "beta": 130.08}, "sites": [["Rb", "4c", 0.2491, 0, 0.7725], ["Cu", "2a", 0, 0.1355, 0], ["V", "2b", 0, 0.509, 0.5], ["I", "4c", 0.0366, 0.726, 0.3126], ["I", "4c", 0.0377, 0.2583, 0.3077], ["I", "4c", 0.2237, 0.9725, 0.1717]], "relaxed_in": "r²SCAN+U+rVV10 (U = 1 eV on V)", "starting_structure": "a calculated one from the Alexandria database"}, "values": {"sites": {"Rb": {"Vzz_1e21_V_per_m2": -1.89, "asymmetry": 0.47, "isotope": "87Rb", "quadrupole_coupling_size_MHz": 6.11, "highest_NQR_line_MHz": 3.17}, "Cu": {"Vzz_1e21_V_per_m2": 1.49, "asymmetry": 0.72, "Vzz_axis": "along b", "isotope": "63Cu", "quadrupole_coupling_size_MHz": 7.91, "highest_NQR_line_MHz": 4.29}, "V": {"Vzz_1e21_V_per_m2": -6.21, "asymmetry": 0.24, "isotope": "51V", "quadrupole_coupling_size_MHz": 7.81, "highest_NQR_line_MHz": 1.66}, "I1": {"Vzz_1e21_V_per_m2": 26.2, "asymmetry": 0.09, "isotope": "127I", "quadrupole_coupling_size_MHz": 437, "highest_NQR_line_MHz": 131}, "I2": {"Vzz_1e21_V_per_m2": 35.8, "asymmetry": 0.39, "isotope": "127I", "quadrupole_coupling_size_MHz": 595, "highest_NQR_line_MHz": 174}, "I3": {"Vzz_1e21_V_per_m2": 37.4, "asymmetry": 0.5, "isotope": "127I", "quadrupole_coupling_size_MHz": 623, "highest_NQR_line_MHz": 179}}}, "ground_state": {"method": "r²SCAN+U+rVV10", "program": "dft", "energy_above_hull_meV_per_atom": 52, "magnetic_order": "ferromagnetic", "kind_of_order_is_decided_in_this_method": false}, "notes_on_the_results": {"notes": ["By Löwdin's projections, Cu's d orbitals hold 9.87 electrons, and dxy + dx²−y² − (dxz + dyz)/2 − dz² is −0.03, with z along the axis of Vzz. These counts move charge from anions to cations, so they compare only between sites with like neighbours, and to about 0.03 electron. A positive imbalance makes Vzz more positive, but uneven p orbitals, which aren't counted, often outweigh it.", "The remaining notes are on the crystal's structure and ground state.", "The magnetic order is undecided, since the lowest states are too close to rank with confidence.", "The gap depends on the order: in r²SCAN+U+rVV10 and on the same k-points, another state, with opposed spins and no net moment, has a gap that is 0.08 eV wider.", "The electrons with a U may settle in several states, and this is the lowest that a search found in this cell."]}, "run_times": {"this_property": ["r²SCAN+U+rVV10 single point with electric field gradients (10 atoms, 128 k-points, spin-polarised): 1.8 min on 16 vCPUs (Intel Xeon).", "r²SCAN+U+rVV10 single point (10 atoms, 128 k-points, spin-polarised): 94 s on 16 vCPUs (Intel Xeon).", "Together these used 54 vCPU-minutes."]}}